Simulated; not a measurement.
{"formula": "Sr2GaGe3", "space_group": "Cm", "property": "orbital make-up of the electronic states", "method": {"name": "r²SCAN, with Löwdin's projections of the states", "program": "our DFT code", "known_error": "In our tests on 61 crystals, our DFT code and VASP agreed within 0.05 eV on a centre and 1 point on a share nine times in ten, but another choice of orbitals often changes a share by 10 to 60% of itself, and typically moves a centre by 0.1 eV, or by 0.3 for an early metal's d and 0.7 for a metal's p."}, "notes": ["Our DFT code projects the states on free atoms' orbitals, made orthogonal by Löwdin's method, and our own script averages over energy, so counts and shares are approximate.", "A shell's centre is the mean energy of the middle 80% of its filled states, over all its element's atoms, and its marks are the means around their 10% and 90% points. Its count includes its share of the bonds, so a formally empty shell has one too.", "Energies are from the Fermi level, and states are counted down to −17 eV. A shell may have gaps between its marks, so its centre is a mean and needn't be a level. Weight in a distant band can pull a mark far out, and the centre too.", "Densities of states are of both spins, and are converged to about 5%, except beside narrow peaks and in dips. Those at the Fermi level are averaged over about 0.1 eV, so beside a steep edge they take in its tail.", "The rest of the states lies in shells that aren't named, such as most elements' outer s, or in no orbital, as between the atoms. Most metals' empty p shells aren't projected on, so their neighbours' counts and shares take in part of that weight.", "The empty d shell of Sr is projected on for the shares, and not for the counts.", "The d shell of Sr is wide enough to take in part of the neighbours' states, so its weight at the Fermi level can be too high."], "caution": "The crystal's structure or ground state is in some doubt; see the notes after the results.", "structure": {"cell": {"a": 12.355, "b": 4.174, "c": 7.228, "beta": 125.63}, "sites": [["Sr", "2a", 0, 0, 0], ["Sr", "2a", 0.4975, 0, 0.4965], ["Ga", "2a", 0.2109, 0, 0.879], ["Ge", "2a", 0.2916, 0, 0.6266], ["Ge", "2a", 0.7062, 0, 0.3707], ["Ge", "2a", 0.7861, 0, 0.1167]], "relaxed_in": "r²SCAN", "starting_structure": "a calculated one from the Alexandria database"}, "values": {"filled_shells": {"Ga 4s": {"electrons_per_atom": 1.2, "centre_eV": -6.54, "lower_mark_eV": -10.0, "upper_mark_eV": -2.7}, "Ga 4p": {"electrons_per_atom": 2.5, "centre_eV": -2.81, "lower_mark_eV": -8.7, "upper_mark_eV": -0.5}, "Ge 4s": {"electrons_per_atom": 1.4, "centre_eV": -8.68, "lower_mark_eV": -11.0, "upper_mark_eV": -4.3}, "Ge 4p": {"electrons_per_atom": 3.1, "centre_eV": -2.86, "lower_mark_eV": -7.2, "upper_mark_eV": -0.9}}, "states_at_the_fermi_level_per_eV_per_atom": 0.33, "mean_states_per_eV_per_atom_in_ranges_from_the_fermi_level": {"−1.5 to 0 eV": 0.38, "−0.3 to 0 eV": 0.36, "0 to 0.3 eV": 0.28, "0 to 1.5 eV": 0.25}, "shares_at_the_fermi_level_percent": {"Ge 4p": 36, "Sr 4d": 32, "Ga 4p": 18, "Ge 4s": 3, "Ga 4s": 2, "the rest": 7}, "states_at_the_fermi_level_per_eV_per_atom_of_its_element": {"Sr 4d": 0.32, "Ga 4s": 0.045, "Ga 4p": 0.36, "Ge 4s": 0.019, "Ge 4p": 0.24}}, "ground_state": {"method": "r²SCAN", "program": "our DFT code", "energy_above_hull_meV_per_atom": 23, "magnetic_order": "none"}, "notes_on_the_results": {"notes": ["Within 1.5 eV of the Fermi level the density of states, per eV and atom and averaged over about 0.1 eV, is highest (0.50) at −1.30 eV. Within 1.5 eV of the Fermi level it is lowest (0.17) at +0.80 eV.", "The remaining notes are on the crystal's structure and ground state.", "The crystal's relaxation moved far from the starting structure."]}, "run_times": {"this_property": ["Our DFT code, r²SCAN single point with density of states, 2 runs (6 atoms, 10×10×10 k-mesh, 18×18×18 k-mesh for the density of states): 1.8 to 1.9 min each on 16 vCPUs (AMD EPYC).", "Of these, the runs added for the analysis of the shells (methods run: r²SCAN) used 29 vCPU-minutes.", "Of these, the runs added for the analysis of the Fermi level (methods run: r²SCAN) used 30 vCPU-minutes.", "A calculation may also rest on runs that weren't added for it."]}}